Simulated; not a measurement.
{"formula": "SrMgAsF", "space_group": "P4/nmm", "property": "surface energy and band edges", "of": {"face": "(1 0 1)", "termination": "Sr, with MgF at 0.55 Å beneath it as cut"}, "method": {"name": "r²SCAN on a slab, with HSE06 for the band edges that are marked so", "program": "dft", "known_error": "In our tests on ten faces, ionisation energies were on average 0.4 eV off in HSE06 and 0.8 in r²SCAN, and up to 1.1 and 1.7 too low (MgO), and seven faces' affinities 0.3 and 0.4 eV off on average, and up to 0.9 and 1.2; the surface energy is untested."}, "notes": ["The band edges are the crystal's own, and leave out the face's states in the gap.", "The cut breaks 9.3 Sr–As (3.45 Å), 4.6 Mg–As (2.66 Å) and 4.6 Sr–F (2.50 Å) bonds per nm², for the two new faces together.", "The slab is bare and stoichiometric. A learned potential (PET-OMat) chose its cut and starting positions, from which r²SCAN relaxed it, with its middle held. A reconstruction may have been missed.", "The remaining notes are on the crystal's structure and ground state.", "The gap in r²SCAN is typically 20 to 30% too narrow, by our tests."], "structure": {"origin_choice": 2, "cell": {"a": 4.261, "c": 9.153}, "sites": [["Sr", "2c", 0.25, 0.25, 0.3567], ["Mg", "2a", 0.75, 0.25, 0], ["As", "2c", 0.25, 0.25, 0.8263], ["F", "2b", 0.75, 0.25, 0.5]], "relaxed_in": "r²SCAN", "starting_structure": "a calculated one, made by putting other elements into a structure from the Materials Project or the Crystallography Open Database and relaxing it with the learned potential PET-OMat", "slab": {"atoms": 40, "thickness_A": 19.3, "surface_cell": {"a": 4.26, "b": 10.1, "gamma": 90.0}}}, "values": {"surface_energy_J_per_m2": 0.74, "ionisation_energy_eV": 3.2, "electron_affinity_eV": 1.25, "ionisation_energy_hse06_eV": 3.39, "electron_affinity_hse06_eV": 1.23, "gap_at_face_eV": 1.71, "filled_surface_states_above_valence_top_eV": 0.23, "tensile_surface_stress_averaged_over_directions_N_per_m": 0.3, "outer_atoms_move_out_from_slab_middle_A": {"Sr": -0.35}}, "ground_state": {"method": "r²SCAN", "program": "dft", "energy_above_hull_meV_per_atom": 19, "magnetic_order": "none"}, "notes_on_the_results": {"notes": ["Another cut of this face gives 0.79 J/m²."]}, "run_times": {"this_property": ["The learned potential PET-OMat, first guess at the structure, which DFT may not use (8 atoms): 8 s on 4 vCPUs (Intel Xeon).", "The learned potential PET-OMat, screening and relaxations of candidate slabs, 3 runs (at most 128 atoms): from 34 s (1 face) to 2.7 min (12 faces) on 16 vCPUs (Intel Xeon), summing to 3.9 min.", "r²SCAN relaxation in a fixed cell, 8 runs (8 k-points, cell with vacuum): from 13 s (24 atoms, 5 steps) to 31 s (40 atoms, 5 steps) on 16 vCPUs, summing to 3.0 min.", "r²SCAN single point, 11 runs: from 6 s (8 atoms, 70 k-points) to 36 s (32 atoms, 10 k-points, cell with vacuum) on 4 vCPUs (AMD EPYC), summing to 3.6 min.", "r²SCAN single point, 4 runs (cell with vacuum): from 17 s (40 atoms, 10 k-points) to 26 s (48 atoms, 10 k-points) on 16 vCPUs (AMD EPYC), summing to 86 s.", "r²SCAN single point with band energies, 4 runs (bands at 21 k-points, cell with vacuum): from 38 s (40 atoms, 10 k-points) to 48 s (48 atoms, 10 k-points) on 16 vCPUs (AMD EPYC), summing to 2.8 min.", "r²SCAN single point with band energies, 2 runs (8 atoms, bands at 1 k-point): 4 s (75 k-points) and 5 s (64 k-points) on 4 vCPUs (AMD EPYC).", "HSE06 single point with band energies (8 atoms, 64 k-points, bands at 1 k-point): 17 s on 16 vCPUs (AMD EPYC).", "HSE06 single point, 4 runs (cell with vacuum): from 30 s to 37 s (both of those: 24 atoms, 6 k-points) on 16 vCPUs (AMD EPYC), summing to 2.2 min.", "Together these used 3.9 vCPU-hours.", "These runs were for 4 cuts of its faces together."]}}